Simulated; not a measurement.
{"formula": "GaHfSbO6", "space_group": "P4_2nm", "property": "electronic permittivity and Born charges", "method": {"name": "HSE06 perturbation theory, with the ions held, on the structure from r²SCAN", "program": "dft", "known_error": "In our tests of HSE06 on 19 crystals without moments, the electronic permittivity was typically 2% from the measured one, and at worst 35% too low."}, "notes": ["The indices and the reflectance, at normal incidence, hold well below the gap and above the vibrations, and the polarisability is by Clausius and Mossotti's relation. A single permittivity is a mean over directions, and the single index and the reflectance follow from the mean electronic permittivity. The principal indices are listed lowest first, and the birefringence is their spread.", "Tensors have x along a and y in the plane of a and b, and a Born tensor is that of the atom at its site's listed position, with a row for each direction of the field. An element's sites are numbered in the structure's order.", "The structure's stability wasn't tested in HSE06.", "The values leave out spin–orbit coupling.", "The remaining notes are on the crystal's structure and ground state.", "The gap in r²SCAN is typically 20 to 30% too narrow, by our tests."], "values": {"electronic_permittivity": 3.95, "refractive_index": 1.99, "principal_refractive_indices": [1.953, 1.953, 2.058], "birefringence": 0.105, "reflectance_below_the_gap": 0.109, "electronic_polarisability_Å3_per_formula_unit": 12.1, "electronic_permittivity_tensor": [[3.81, 0, 0], [0, 3.81, 0], [0, 0, 4.24]], "born_charges_e": [{"site": "Ga", "mean": 3.58, "tensor": [[3.48, -0.38, 0], [-0.38, 3.48, 0], [0, 0, 3.78]]}, {"site": "Hf", "mean": 5.37, "tensor": [[5.09, -0.48, 0], [-0.48, 5.09, 0], [0, 0, 5.92]]}, {"site": "Sb", "mean": 4.99, "tensor": [[4.89, -0.52, 0], [-0.52, 4.89, 0], [0, 0, 5.17]]}, {"site": "O1", "mean": -2.33, "tensor": [[-2.4, -0.98, -0.12], [-0.98, -2.4, -0.12], [-0.1, -0.1, -2.2]]}, {"site": "O2", "mean": -2.28, "tensor": [[-2.04, -0.73, -0.12], [-0.73, -2.04, -0.12], [-0.17, -0.17, -2.76]]}, {"site": "O3", "mean": -2.35, "tensor": [[-2.29, -0.94, 0.26], [-0.94, -2.29, 0.26], [0.33, 0.33, -2.48]]}]}, "structure": {"cell": {"a": 4.693, "c": 9.307}, "sites": [["Ga", "2a", 0, 0, 0], ["Hf", "2a", 0, 0, 0.3317], ["Sb", "2a", 0, 0, 0.6669], ["O", "4c", 0.1878, 0.1878, 0.8328], ["O", "4c", 0.1988, 0.1988, 0.5064], ["O", "4c", 0.2002, 0.2002, 0.1621]], "relaxed_in": "r²SCAN", "starting_structure": "a calculated one from the Alexandria database"}, "ground_state": {"method": "r²SCAN", "program": "dft", "energy_above_hull_meV_per_atom": 35, "magnetic_order": "none"}, "run_times": {"this_property": ["HSE06 single point (18 atoms, 18 k-points): 28 s on 16 vCPUs (Intel Xeon).", "HSE06 DFPT permittivity and Born charges with their ground state (18 atoms, 18 k-points, further k-points of its own for the field's response): 2.0 min on 16 vCPUs (Intel Xeon).", "Together these used 39 vCPU-minutes."]}}